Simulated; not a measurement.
{"formula": "Pt4Ag3", "space_group": "Cm", "property": "orbital make-up of the electronic states", "method": {"name": "r²SCAN, with Löwdin's projections of the states", "program": "our DFT code", "known_error": "In our tests on 61 crystals, our DFT code and VASP agreed within 0.05 eV on a centre and 1 point on a share nine times in ten, but another choice of orbitals often changes a share by 10 to 60% of itself, and typically moves a centre by 0.1 eV, or by 0.3 for an early metal's d and 0.7 for a metal's p."}, "notes": ["Our DFT code projects the states on free atoms' orbitals, made orthogonal by Löwdin's method, and our own script averages over energy, so counts and shares are approximate.", "A shell's centre is the mean energy of the middle 80% of its filled states, over all its element's atoms, and its marks are the means around their 10% and 90% points. Its count includes its share of the bonds, so a formally empty shell has one too.", "Energies are from the Fermi level, and states are counted down to −12 eV. A shell may have gaps between its marks, so its centre is a mean and needn't be a level. Weight in a distant band can pull a mark far out, and the centre too.", "Densities of states are of both spins, and are converged to about 5%, except beside narrow peaks and in dips. Those at the Fermi level are averaged over about 0.1 eV, so beside a steep edge they take in its tail.", "The rest of the states lies in shells that aren't named, such as most elements' outer s, or in no orbital, as between the atoms. Most metals' empty p shells aren't projected on, so their neighbours' counts and shares take in part of that weight.", "These states are calculated without spin–orbit coupling, which would split Pt 5d."], "values": {"filled_shells": {"Pt 5d": {"electrons_per_atom": 9.1, "centre_eV": -2.74, "lower_mark_eV": -5.5, "upper_mark_eV": -0.6}, "Ag 4d": {"electrons_per_atom": 9.8, "centre_eV": -4.4, "lower_mark_eV": -5.9, "upper_mark_eV": -2.2}}, "states_at_the_fermi_level_per_eV_per_atom": 0.76, "mean_states_per_eV_per_atom_in_ranges_from_the_fermi_level": {"−1.5 to 0 eV": 1.26, "−0.3 to 0 eV": 0.9, "0 to 0.3 eV": 0.61, "0 to 1.5 eV": 0.36}, "shares_at_the_fermi_level_percent": {"Pt 5d": 84, "Ag 4d": 5, "the rest": 11}, "states_at_the_fermi_level_per_eV_per_atom_of_its_element": {"Pt 5d": 1.12, "Ag 4d": 0.094}}, "structure": {"cell": {"a": 8.928, "b": 3.992, "c": 6.34, "beta": 98.31}, "sites": [["Pt", "2a", 0, 0, 0], ["Pt", "2a", 0.1329, 0, 0.4422], ["Pt", "2a", 0.2856, 0, 0.8631], ["Pt", "2a", 0.5712, 0, 0.7294], ["Ag", "2a", 0.425, 0, 0.2929], ["Ag", "2a", 0.7121, 0, 0.1542], ["Ag", "2a", 0.8506, 0, 0.5777]], "relaxed_in": "r²SCAN", "starting_structure": "a calculated one from the Alexandria database"}, "ground_state": {"method": "r²SCAN", "program": "our DFT code", "energy_above_hull_meV_per_atom": 84, "magnetic_order": "none"}, "notes_on_the_results": {"notes": ["Within 1.5 eV of the Fermi level the density of states, per eV and atom and averaged over about 0.1 eV, is highest (1.73) at −1.00 eV. Within 1.5 eV of the Fermi level it is lowest (0.27) at +1.30 eV."]}, "run_times": {"this_property": ["Our DFT code, r²SCAN single point with density of states (7 atoms, 600 k-points, 3,564-point k-mesh for the density of states): 3.3 min on 16 vCPUs (Intel Xeon)."]}}